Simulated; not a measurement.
{"formula": "MgBeS2", "space_group": "I-42d", "property": "Seebeck coefficient against doping and temperature", "of": {"carriers": "electrons"}, "method": {"name": "Boltzmann equation at a constant relaxation time, on HSE06's bands with spin–orbit coupling, as our own script fitted them to its levels and r²SCAN's", "program": "The DFT code and BoltzTraP2 26.3.1", "known_error": "In our only tests with gaps over 1 eV in r²SCAN, on three oxides and TiCoSb, whose gaps reach 2.2 eV, it fell short of all 14 measured coefficients, typically by a third."}, "notes": ["BoltzTraP2 interpolated the bands from 159 k-points that symmetry leaves distinct, and misses further points near the edges by about 1 meV.", "Each mass is that of one parabolic band with as many electrons and the same conductivity or Seebeck coefficient.", "The values without an axis are for grains of all orientations side by side.", "While one sign of carrier conducts, the coefficient depends on how the relaxation time changes with energy, and not on its length. The second set of values has scattering in proportion to the density of states, which in doped crystals missed measurements by more, nearly always falling short, and sometimes had the wrong sign.", "Doping only moves the Fermi level in the static crystal's bands, which is crude at 10²¹ per cm³. Phonon drag and polarons are left out, and whether the crystal can be so doped or so heated isn't calculated.", "The remaining notes are on the crystal's structure and ground state.", "The gap in r²SCAN is typically 20 to 30% too narrow, by our tests."], "caution": "Some of these results are doubtful; see the notes after them.", "structure": {"cell": {"a": 5.361, "c": 10.105}, "sites": [["Mg", "4a", 0, 0, 0], ["Be", "4b", 0, 0, 0.5], ["S", "8d", 0.2986, 0.25, 0.125]], "relaxed_in": "r²SCAN", "starting_structure": "a calculated one from the Alexandria database"}, "values": {"net_doping_per_cm3": [1e+18, 1e+19, 1e+20, 1e+21], "seebeck_coefficient_microvolt_per_K": {"300 K": [-377, -189, -56, null], "600 K": [-467, -272, -107, null], "900 K": [-525, -329, -154, null]}, "seebeck_coefficient_with_scattering_by_density_of_states_microvolt_per_K": {"300 K": [-328, -148, -36, null], "600 K": [-418, -226, -71, null], "900 K": [-469, -274, -99, null]}, "seebeck_coefficient_by_axis_microvolt_per_K": {"a": {"300 K": [-376, -188, -56, null], "600 K": [-466, -272, -106, null], "900 K": [-522, -326, -150, null]}, "c": {"300 K": [-378, -190, -58, null], "600 K": [-469, -275, -110, null], "900 K": [-530, -335, -162, null]}}, "conductivity_over_relaxation_time_1e18_per_ohm_m_s": {"300 K": [0.069, 0.69, 6.6, null], "600 K": [0.068, 0.67, 6.5, null], "900 K": [0.066, 0.66, 6.4, null]}, "conductivity_over_relaxation_time_by_axis_1e18_per_ohm_m_s": {"a": {"300 K": [0.074, 0.74, 7.0, null], "600 K": [0.072, 0.72, 6.9, null], "900 K": [0.07, 0.7, 6.7, null]}, "c": {"300 K": [0.059, 0.59, 5.8, null], "600 K": [0.059, 0.58, 5.8, null], "900 K": [0.058, 0.58, 5.8, null]}}, "fermi_level_above_the_conduction_band_bottom_eV": {"300 K": [-0.05, 0.02, 0.19, null], "600 K": [-0.15, -0.02, 0.17, null], "900 K": [-0.27, -0.09, 0.15, null]}, "conductivity_mass_in_electron_masses": {"300 K": [0.41, 0.41, 0.43, null], "600 K": [0.42, 0.42, 0.43, null], "900 K": [0.43, 0.43, 0.44, null]}, "seebeck_mass_in_electron_masses": {"300 K": [0.4, 0.4, 0.41, null], "600 K": [0.41, 0.41, 0.42, null], "900 K": [0.43, 0.43, 0.45, null]}, "highest_power_factor_over_relaxation_time_1e10_W_per_m_K2_s": {"300 K": 3.7, "600 K": 15, "900 K": 30}, "doping_at_that_power_factor_per_cm3": {"300 K": 5e+20, "600 K": 6e+20, "900 K": 6e+20}, "seebeck_coefficient_at_that_power_factor_microvolt_per_K": {"300 K": -35, "600 K": -67, "900 K": -92}, "with_a_coefficient_of_at_least_100_microvolt_per_K": {"highest_power_factor_over_relaxation_time_1e10_W_per_m_K2_s": {"300 K": 2.7, "600 K": 7.5, "900 K": 23}, "doping_at_that_power_factor_per_cm3": {"300 K": 2e+19, "600 K": 7e+19, "900 K": 4e+20}, "seebeck_coefficient_at_that_power_factor_microvolt_per_K": {"300 K": -129, "600 K": -127, "900 K": -101}}, "gap_of_these_bands_eV": 4.16}, "ground_state": {"method": "r²SCAN", "program": "dft", "energy_above_hull_meV_per_atom": 63, "magnetic_order": "none"}, "notes_on_the_results": {"notes": ["The bands are r²SCAN's, corrected by a fit to HSE06's own levels at 56 k-points. Near the edges the fit misses a point that is left out of it by about 1 meV, on average.", "The bands have a gap of 4.16 eV, against a gap of 3.64 eV in r²SCAN with spin–orbit coupling.", "Within 0.3 eV of their bottom, the conduction bands have minima at Γ (one valley).", "A null Seebeck coefficient at one doping is where the Fermi level would lie over 0.5 eV beyond the gap, which wasn't calculated.", "The highest power factor is sought among the dopings of 10¹⁷ to 10²¹ per cm³ that give the coefficient the carriers' own sign, and leave the Fermi level within 0.5 eV of the gap. At 300, 600 and 900 K it is still rising at one of those limits. At 300, 600 and 900 K its coefficient is under 100 μV/K in size, so the carriers' own conduction of heat would leave a poor thermoelectric."]}, "run_times": {"this_property": ["r²SCAN+SOC single point with band energies, 3 runs (8 atoms, 75 k-points): from 7 s (bands at 30 k-points) to 13 s (bands at 79 k-points) on 16 vCPUs (AMD EPYC), summing to 30 s.", "r²SCAN+SOC single point with band energies, 2 runs (8 atoms, 75 k-points): 10 s (bands at 8 k-points) and 11 s (bands at 4 k-points) on 4 vCPUs (AMD EPYC).", "Gaussian-process model of a hybrid's correction to the bands, 3 runs: 1 to 2 s each on 4 vCPUs (AMD EPYC), summing to 5 s.", "HSE06+SOC single point with band energies, 2 runs (8 atoms, 32 k-points, light settings): 51 s (bands at 20 k-points) and 70 s (bands at 28 k-points) on 16 vCPUs (AMD EPYC).", "BoltzTraP2, band interpolation and Boltzmann transport (8 atoms, 16 bands, 159 irreducible k-points): 6 s on 4 vCPUs (AMD EPYC).", "BoltzTraP2, band interpolation and search for valleys (8 atoms, 16 bands, 159 irreducible k-points): 3 s on 4 vCPUs (AMD EPYC).", "Together these used 43 vCPU-minutes."]}}